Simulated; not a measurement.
{"formula": "MgPd9Sn2", "space_group": "P4/mmm", "property": "Mössbauer parameters", "of": {"nucleus": "119Sn"}, "method": {"name": "r²SCAN", "program": "dft", "known_error": "In our tests its isomer shifts missed 27 measured ones by 0.12 mm/s on average, and its splittings were typically a quarter off, and too large for tin(II)."}, "notes": ["The parameters are for atoms at rest. Velocities are for the γ ray of 23.87 keV. The splitting has the sign of eQVzz, for the excited level's tabulated quadrupole moment Q of −132 mb (Stone, IAEA, INDC(NDS)-0833, 2021).", "The isomer shift is against CaSnO₃ or SnO₂, from the density at the nucleus by a straight line that is fitted to the measured shifts of 27 sites. How well it ranks similar crystals hasn't been tested.", "Spin–orbit coupling is left out, which can move the gradients at and beside Sn. In our tests it moved some heavy elements' by next to nothing, and Bi's in Bi₂Se₃ by over half."], "values": {"sites": {"Sn": {"isomer_shift_mm_per_s": 1.68, "quadrupole_splitting_mm_per_s": 0.06, "Vzz_1e21_V_per_m2": -0.71, "asymmetry": 0, "Vzz_axis": "along c"}}}, "structure": {"cell": {"a": 3.993, "c": 11.86}, "sites": [["Mg", "1a", 0, 0, 0], ["Pd", "1c", 0.5, 0.5, 0], ["Pd", "2e", 0, 0.5, 0.5], ["Pd", "2h", 0.5, 0.5, 0.3328], ["Pd", "4i", 0, 0.5, 0.1644], ["Sn", "2g", 0, 0, 0.3297]], "relaxed_in": "r²SCAN", "starting_structure": "a calculated one from the Alexandria database"}, "ground_state": {"method": "r²SCAN", "program": "dft", "energy_above_hull_meV_per_atom": 11, "magnetic_order": "none"}, "notes_on_the_results": {"notes": ["At Sn, a coarser mesh of k-points changes the quadrupole splitting by 0.01 mm/s.", "By Löwdin's projections, Sn's valence shell holds 1.43 s and 2.49 p electrons, of which the p orbital along the axis of Vzz holds 0.85 electrons, and the two across it 0.82 each on average. These counts move charge from anions to cations, so they compare only between sites with like neighbours, and to about 0.03 electron. In our tests an imbalance of under 0.2 electron followed the gradient poorly. In a few test crystals an s electron was worth about +3.6 mm/s of shift, and a p electron −0.4."]}, "run_times": {"this_property": ["r²SCAN single point with electric field gradients (12 atoms, 968 k-points): 14 s on 16 vCPUs (AMD EPYC).", "r²SCAN single point with electric field gradients (12 atoms, 486 k-points): 28 s on 4 vCPUs (AMD EPYC).", "r²SCAN single point (12 atoms, 486 k-points): 46 s on 4 vCPUs (AMD EPYC).", "Together these used 8.7 vCPU-minutes."]}}